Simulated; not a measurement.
{"formula": "Ca2MgTeO6", "space_group": "P2_1/c", "property": "band gap under pressure", "method": {"name": "r²SCAN, from cells of slightly less and more volume with the shape and atoms relaxed, at 0 K", "program": "dft", "known_error": "In our tests of r²SCAN on nine mostly stiff crystals without moments, the gap's dE/d ln V was on average 1.0 eV from the measured one and its dE/dP 7 meV per GPa, though a soft crystal's error per GPa can be many times that."}, "notes": ["The slopes leave out spin–orbit coupling, which can change them.", "The remaining notes are on the crystal's structure and ground state.", "The gap in r²SCAN is typically 20 to 30% too narrow, by our tests."], "structure": {"cell": {"a": 5.431, "b": 5.558, "c": 9.436, "beta": 124.98}, "sites": [["Ca", "4e", 0.2371, 0.0487, 0.7487], ["Mg", "2a", 0, 0, 0], ["Te", "2d", 0.5, 0, 0.5], ["O", "4e", 0.171, 0.1962, 0.4562], ["O", "4e", 0.259, 0.7169, 0.4514], ["O", "4e", 0.3485, 0.0285, 0.26]], "relaxed_in": "r²SCAN", "starting_structure": "a calculated one from the Alexandria database"}, "values": {"gap_slope_with_pressure_meV_per_GPa": 61.5, "gap_slope_with_log_volume_eV": -8.64, "least_direct_gap_slope_with_log_volume_eV": -8.73, "hydrostatic_bulk_modulus_GPa": 141}, "ground_state": {"method": "r²SCAN", "program": "dft", "energy_above_hull_meV_per_atom": 0, "band_gap_eV": 4.11, "band_gap_with_spin_orbit_eV": 4.12, "magnetic_order": "none"}, "notes_on_the_results": {"notes": ["With 2% less and more volume (steps of 0.02 in ln V), and the shape and atoms relaxed, the pressure changes by +2.94 and −2.68 GPa, which is a bulk modulus of 141 GPa. Each 1% of volume changes a by 0.31%, b by 0.34% and c by 0.34%, and the angles too.", "The r²SCAN gap changes by +175 meV when squeezed and by −170 meV when stretched, so dE/d ln V is −8.64 eV and dE/dP is 61.5 meV per GPa.", "The least direct gap changes by +178 meV when squeezed and by −172 meV when stretched, so its dE/d ln V is −8.73 eV and its dE/dP is 62.1 meV per GPa."]}, "run_times": {"this_property": ["r²SCAN relaxation in a fixed cell, 7 runs (20 atoms, 168 k-points): from 12 s (1 step) to 32 s (4 steps) on 16 vCPUs (AMD EPYC), summing to 2.5 min.", "r²SCAN single point with band energies, 3 runs (20 atoms, 36 k-points): from 7 s (bands at 47 k-points) to 15 s (bands at 67 k-points) on 16 vCPUs (AMD EPYC), summing to 30 s.", "Together these used 48 vCPU-minutes."]}}